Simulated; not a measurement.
{"step": "Al(CH3)2Cl* → Al(CH3)2* + Cl*", "face": "IrAl(110)", "about": "Part of a network of reactions for the thermal atomic layer deposition of IrAl on itself. The slab was cut from the crystal at rev-vdW-DF2's lattice (a = 3.006 Å), and is 6.5 Å thick, with its lowest 50% of atoms held and Al and Ir outermost. In rev-vdW-DF2 it had the lowest surface energy, by only 1 to 3%, of 8 endings of 5 low-index faces that aren't polar, each in its smallest cell, at chemical potentials midway between those of the film's equilibria with its two neighbouring solids. In rev-vdW-DF2's tests of this slab with Cl, CO and an adatom, a finer k-mesh than the energies' moved an energy of adsorption by up to 0.04 eV (2.2%), a wider cell (where the site was the same) by 0.02 eV (1.0%), and more held layers by 0.08 eV (4.1%), where the percentages are of those energies' mean size.", "method": "Plane-wave PAW DFT in our DFT code. rev-vdW-DF2 made the structures and vibrations, from starts that learned potentials proposed, and r²SCAN+rVV10, optB88-vdW and RPBE are single points on those structures. optB88-vdW is close kin to rev-vdW-DF2, so their agreement shows little, and RPBE has no dispersion, so it binds large fragments too weakly. A star marks what is adsorbed. Each fragment is alone in its cell on a clean face, where a film that grows is crowded and rough. Energies are electronic, with no zero-point energy unless they say so. The slab is Al32Ir32, with its lowest 32 atoms held, in a cell of 1.02 nm² by 25 Å, with a dipole correction. Its k-mesh is 2×2 shifted for structures and 3×3 for energies, which are extrapolated from a Gaussian smearing of 0.2 eV. Each energy had a search for lower electronic states. rev-vdW-DF2's also tested for a magnet, and the other methods have spin only where it found one. Wavenumbers are with the slab held still, so by the reduced mass the stretch of a bond to one of its atoms is too low, by up to about half where that atom is much the lighter. Reactants and products are each at their lowest found, and apart, from runs that aren't among those timed here. For a metal complex that any cycle doses, a whole silane, H2, O2, O3 and N2O, that is only among the forms in which it lands from the gas. Free molecules and solids were relaxed in rev-vdW-DF2 too, in cells and meshes of their own, and each method has one cutoff for them and the slab. Atoms count as bonded within 1.22 times the sum of their covalent radii plus 0.1 Å, and hollows of different stacking aren't told apart.", "search": "The learned potential PET-MAD began 18 scans and 40 guesses with the bonds half made, and refined the lowest, which it also tried at 24 other places. Another learned potential climbed from 32 copies of the lowest tops. DFT tried 3 of the lowest paths, and a lower one may exist. Moves between sites and conformers are taken to be faster than the step. One calculator jumped between all these structures, which is the likely cause of any warning on its trajectory's energy.", "known_errors": ["Against 15 barriers of small molecules on Ru, Rh, Ir and NiAl, derived from measurements (three are those of functionals that match molecular beams, one of them RPBE), the mean absolute error was 0.41 eV (46% of the mean size) in rev-vdW-DF2, 0.50 (55%) in r²SCAN+rVV10, 0.35 (39%) in optB88-vdW and 0.16 (18%) in RPBE. On average rev-vdW-DF2 put the 7 from the gas 0.56 eV (77%) too low, the 5 splittings on the surface 0.29 eV (31%) too low and the 3 recombinations 0.28 eV (22%) too high. In rev-vdW-DF2, 29 differences between them of over 0.2 eV (0.87 on average) were 58% off, and 86% had the right sign. So rev-vdW-DF2 missed our pass mark (0.2 eV and 25%, with differences under 50% off and 85% right in sign). RPBE met it. Trends between faces are barely tested. No measured case had a halogen, a precursor or a large ligand, or was on Mo or a silicide.", "In all 26 whole reactions that were checked against tabulated enthalpies (of metal halides, carbonyls and RuO₄), all four methods put the way from the gaseous precursor to the film too far uphill, by a mean 1.6 to 1.9 eV a molecule (47% to 57% of the mean size). Their spread doesn't show this error, and how it's shared among the steps is unknown.", "A random 162 steps were searched again on PET-MAD alone, about three times as hard and from another seed. In rev-vdW-DF2 its top was over 0.1 eV lower (about 14% of a typical barrier) in 24, and that much higher in 11. Only 10 of the lower ones were converged saddles that lead to the products, and those were at most 0.5 eV lower.", "As a test of the program alone, VASP made r²SCAN+rVV10 single points on the same structures for 1099 steps of smaller fragments without spin. Its barriers differed from our DFT code's by a mean 0.004 eV (0.6% of their mean size), and by at most 0.03."], "outcome": "The top is a saddle that was converged on DFT's forces, with a negative curvature along its mode. DFT relaxations from its two sides gave the structures before and after it. Those could stop at 0.05 eV/Å, so either may be a shelf and no true minimum. The Al–Cl distance is already 3.08 Å in the minimum before this saddle, which is past what counts as a bond. DFT also followed that first stretch, and its top lies 0.27 eV lower in rev-vdW-DF2.", "top_above_the_reactants_eV": {"r²SCAN+rVV10": 0.5, "optB88-vdW": 0.56, "RPBE": 0.47}, "top_above_the_free_molecule_eV": {"r²SCAN+rVV10": -1.7, "optB88-vdW": -1.31, "RPBE": -0.4, "signs": "agree"}, "reaction_energy_eV": {"rev-vdW-DF2": 0.28, "r²SCAN+rVV10": 0.23, "optB88-vdW": 0.35, "RPBE": 0.3, "range": "0.12 eV, 41% of their mean size (0.12 eV without RPBE)", "signs": "agree"}, "rates": {"about": "By transition-state theory, at kT/h over the highest in free energy of the top and the two sides, with no tunnelling, diffusion or count of equivalent paths. Where two fragments meet, a constant is per site, and is to be multiplied by both coverages. The adsorbate's atoms vibrate harmonically on a rigid slab, with imaginary modes and those under 50 cm⁻¹ raised to that, which understates the entropy of what is loosely bound.", "°C": [200, 300, 400], "forward": {"rev-vdW-DF2_zero_point_change_to_the_top_eV": -0.02, "rev-vdW-DF2_prefactor_over_the_top_at_300_°C_per_s": "1.9e+13", "log10_rate_constant_per_s": {"rev-vdW-DF2": [8.0, 8.9, 9.6], "r²SCAN+rVV10": [8.1, 9.0, 9.7], "optB88-vdW": [7.5, 8.5, 9.3], "RPBE": [8.4, 9.3, 9.9], "range": [0.9, 0.8, 0.6], "range_without_RPBE": [0.6, 0.5, 0.4]}}, "backward": {"rev-vdW-DF2_zero_point_change_to_the_top_eV": -0.01, "rev-vdW-DF2_prefactor_over_the_top_at_300_°C_per_s": "3.4e+12", "log10_rate_constant_per_s": {"rev-vdW-DF2": [10.1, 10.5, 10.8], "r²SCAN+rVV10": [9.6, 10.1, 10.5], "optB88-vdW": [10.4, 10.8, 11.1], "RPBE": [10.7, 11.0, 11.3], "range": [1.1, 0.9, 0.8], "range_without_RPBE": [0.8, 0.7, 0.6]}}, "from_the_gas": {"about": "Of an ideal gas that is trapped at every collision, and then either leaves or takes this step, on 15 sites a nm².", "collisions_per_site_and_s_at_10_Pa": [8400.0, 7600.0, 7000.0], "log10_chance_per_collision": {"rev-vdW-DF2": [0.0, 0.0, 0.0], "r²SCAN+rVV10": [0.0, 0.0, 0.0], "optB88-vdW": [0.0, 0.0, 0.0], "RPBE": [-1.6, -2.2, -2.5], "range": [1.6, 2.2, 2.5], "range_without_RPBE": [0.0, 0.0, 0.0]}}}, "in_rev-vdW-DF2": {"apart": {"Al(CH3)2Cl*": "Al to 2 Al and 2 Ir; C to 1 Ir; Cl to 1 Al", "Al(CH3)2*": "Al to 2 Al and 2 Ir; C to 1 Ir", "Cl*": "Cl to 2 Al and 1 Ir"}, "along_the_path": {"before": {"eV_against_the_top_on_the_structures_mesh": -0.28, "parting_Al1–Cl10_Å": 3.08, "bonded": "Al to 2 Al and 2 Ir; C to 1 Ir; Cl to 1 Al and 1 Ir"}, "top": {"eV_against_the_top_on_the_structures_mesh": 0.0, "parting_Al1–Cl10_Å": 4.57, "bonded": "Al to 2 Al and 2 Ir; C to 1 Ir; Cl to 1 Ir"}, "after": {"eV_against_the_top_on_the_structures_mesh": -0.23, "parting_Al1–Cl10_Å": 5.28, "bonded": "Al to 2 Al and 2 Ir; C to 1 Ir; Cl to 1 Al and 1 Ir"}}, "at_the_top": {"bonds_to_the_slab_Å": {"Al1–Ir(s)": [2.39, 2.58], "Al1–Al(s)": [2.94, 2.97], "C2–Ir(s)": [2.23], "Cl10–Ir(s)": [2.41]}, "own_bonds_Å": {"Al1–C2": 2.5, "Al1–C6": 1.95}, "bader_charge_e": 0.55, "bader_charges_e": {"Al1": 2.01, "C2": -0.31, "C6": -0.73, "Cl10": -0.52}, "work_function_eV": {"clean": 5.22, "with_it": 4.97}, "d_band_centre_of_the_bonded_atoms_when_clean_eV": -1.69, "largest_move_of_a_slab_atom_Å": 0.31, "wavenumbers_cm-1": "53i 19 52 70 78 83 158 167 201 227 257 279 408 628 656 670 734 774 1179 1216 1388 1395 1396 1438 2903 2937 2954 2992 3014 3025"}}, "run_times": ["a search for a fragment's poses with the learned potential PET-MAD (74 atoms): 494 s on 16 vCPUs (AMD EPYC).", "a search for a step's saddles with the learned potential PET-MAD (74 atoms): 593 s on 16 vCPUs (AMD EPYC).", "rev-vdW-DF2 search for a saddle and its ends in our DFT code, with the learned potential PET-MAD choosing the steps, 3 runs (74 atoms): 277 to 1,501 s each on 16 vCPUs (AMD EPYC, Intel Xeon).", "rev-vdW-DF2 relaxation of a slab in our DFT code (64 atoms): 18 s on 16 vCPUs (AMD EPYC).", "rev-vdW-DF2 single point on a slab in our DFT code, with a search for lower electronic states, 3 runs (64 to 74 atoms): 13 to 347 s each on 16 vCPUs (AMD EPYC).", "r²SCAN+rVV10 single point on a slab in our DFT code, with a search for lower electronic states, 2 runs (64 to 74 atoms): 79 to 105 s each on 16 vCPUs (AMD EPYC).", "optB88-vdW single point on a slab in our DFT code, with a search for lower electronic states, 2 runs (64 to 74 atoms): 30 to 36 s each on 16 vCPUs (AMD EPYC).", "RPBE single point on a slab in our DFT code, with a search for lower electronic states, 2 runs (64 to 74 atoms): 19 to 113 s each on 16 vCPUs (AMD EPYC, Intel Xeon).", "searches for saddles and their ends with a learned potential, and not DFT (74 atoms): 29 s on one shared H100.", "rev-vdW-DF2 force constants of an adsorbate by finite differences in our DFT code, 2 runs (74 atoms): 293 to 670 s each on 16 vCPUs (AMD EPYC)."]}